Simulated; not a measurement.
{"formula": "LaIr2", "space_group": "Fd-3m", "property": "relaxed structure and ground state", "method": {"name": "r²SCAN+D3", "program": "dft", "in_general": "The crystal is relaxed with density functional theory in a plane-wave PAW code, using r²SCAN+D3, with spin. That is r²SCAN, a meta-GGA functional, with the D3(BJ) correction for dispersion forces. DFT starts from a learned potential's guess (PET-MAD or PET-OMat) where that lies near the starting structure, and from the starting structure too where the guess goes far. A few collinear magnetic orders are tried wherever a moment survives, and the relaxation keeps the starting symmetry unless such an order lowers it. All this is at 0 K, for perfectly ordered crystals, without zero-point energy, spin–orbit coupling or a Hubbard U. D3 adds an attraction between pairs of atoms, whose strength goes by their elements and their numbers of neighbours. It is used with Becke–Johnson damping and without its three-body term. D4 has one, but its pair terms differ too, since they depend on charges and have other fitted numbers. In the binding between layers, chains or molecules, that difference outweighed the triples in about half of 38 crystals that we compared. For some elements the pairs' strength can change abruptly with the number of neighbours, which put steps of up to 75 meV per atom in the energies of their measured crystals as we scaled the cells. Such steps turned up with Cr, Mn, Fe, Co, Ni, Ge, Mo, Tc, Ru, Pd, In, Sn, W, Re, Tl and Pb, though seldom with some of them."}, "values": {"volume_Å3_per_atom": 18.78, "density_g_per_cm3": 15.43, "formation_energy_eV_per_atom": -0.782, "band_gap_eV": 0.0, "magnetic_order": "none"}, "structure": {"origin_choice": 2, "cell": {"a": 7.667}, "sites": [["La", "8a", 0.125, 0.125, 0.125], ["Ir", "16d", 0.5, 0.5, 0.5]], "relaxed_in": "r²SCAN+D3", "starting_structure": "a measured one from the Crystallography Open Database", "before_relaxation": {"space_group": "Fd-3m", "origin_choice": 2, "cell": {"a": 7.686}, "sites": [["La", "8a", 0.125, 0.125, 0.125], ["Ir", "16d", 0.5, 0.5, 0.5]]}}, "measured": ["Measured at an unlisted temperature: a = 7.686 Å (Compton and Matthias, Acta Crystallographica 12, 651, 1959; COD 2310884). The relaxed volume is 0.7% smaller."], "notes_on_the_results": {"notes": ["Relaxed LaIr₂: space group Fd-3m, 6 atoms in the primitive cell, 18.78 Å³ per atom, 15.43 g/cm³", "Neighbours: La has 12 Ir at 3.18 Å and 4 La at 3.32 Å. Ir has 6 Ir at 2.71 Å and 6 La at 3.18 Å [icosahedron].", "Formation energy: −0.782 eV per atom, from double hcp La (space group P6_3/mmc) and fcc Ir (space group Fm-3m).", "Magnetism: no moments. No lower state came from starting with parallel spins.", "Band gap (r²SCAN+D3): none, so it is a metal. The density of states at the Fermi level, averaged over about 0.1 eV, is 0.30 per eV per atom."]}, "run_times": {"this_calculation": ["r²SCAN+D3 single point, 5 runs (6 atoms): from 7 s (7×7×7 k-mesh, light settings) to 12 s (9×9×9 k-mesh) on 4 vCPUs (AMD EPYC), summing to 49 s.", "r²SCAN+D3 relaxation (6 atoms, 7×7×7 k-mesh, 5 steps): 10 s on 4 vCPUs (AMD EPYC).", "r²SCAN+D3 single point with band energies (6 atoms, 432 k-points, bands at 72 k-points): 16 s on 4 vCPUs (AMD EPYC).", "s-dftd3, D3 dispersion energies at several volumes (6 atoms): 1 s on 4 vCPUs (AMD EPYC).", "Together these used 5.1 vCPU-minutes."]}}